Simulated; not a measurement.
{"formula": "Ba3Pa2As2O5", "space_group": "I4/mmm", "property": "spin–orbit splittings at the band edges", "method": {"name": "r²SCAN with spin–orbit coupling", "program": "dft", "known_error": "In our tests on 11 semiconductors with no atom heavier than tellurium, r²SCAN's split-off energies were typically 5% under the measured ones (in Carrier and Wei, arXiv:cond-mat/0403409), while its gaps are usually too narrow, and its spin splittings have had only one test against measurement (Sakano et al., arXiv:1205.3005)."}, "notes": ["The bands, and so the gap, were made self-consistent with spin–orbit coupling, with no atom moved.", "The crystal has an inversion, which with time reversal keeps every level twofold, so no band's spins are split.", "Coordinates of k are in the reciprocal axes of the conventional cell.", "The remaining notes are on the crystal's structure and ground state.", "Few compounds of Pa have been made, so a missing competing phase is likelier than usual.", "The ground state's two gaps alone don't show whether spin–orbit coupling has inverted the bands.", "Where empty 5f levels set the gap, that in r²SCAN can be far narrower than a hybrid functional's, and we haven't tested it against measurement.", "With spin–orbit coupling a gap in r²SCAN is usually too narrow, unless the bands are inverted, so it needn't be nearer the real one than the gap without."], "caution": "Some of these results are doubtful; see the notes after them.", "structure": {"cell": {"a": 4.461, "c": 27.407}, "sites": [["Ba", "2a", 0, 0, 0], ["Ba", "4e", 0, 0, 0.1928], ["Pa", "4e", 0, 0, 0.4202], ["As", "4e", 0, 0, 0.3187], ["O", "2b", 0, 0, 0.5], ["O", "8g", 0, 0.5, 0.0699]], "relaxed_in": "r²SCAN", "starting_structure": "a calculated one from the Alexandria database"}, "values": {"r²SCAN_gap_without_the_coupling_eV": 0.68, "r²SCAN_gap_with_the_coupling_eV": 0.37, "valence_top_at": "zone-boundary point k = (0, 0, 1)", "conduction_bottom_at": "zone-boundary point k = (0.5, 0.5, 0)", "valence_spin_splitting_meV": 0, "valence_spin_splitting_coefficient_α_eV_Å": 0, "conduction_spin_splitting_meV": 0, "conduction_spin_splitting_coefficient_α_eV_Å": 0}, "ground_state": {"method": "r²SCAN", "program": "dft", "energy_above_hull_meV_per_atom": 42, "magnetic_order": "none"}, "notes_on_the_results": {"notes": ["In so narrow a gap the coupling may have inverted the bands, which this calculation doesn't check.", "Without the coupling, neither edge is a threefold level that lies clear of the other bands, so no split-off energy is given."]}, "run_times": {"this_property": ["r²SCAN+SOC single point with band energies (12 atoms, 72 k-points, with a search for the band edges over many further k-points): 16 s on 16 vCPUs (Intel Xeon)."]}}